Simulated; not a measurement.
{"material": "ErH₂ on AlN(10-10)", "family": "contacts to nitride semiconductors", "design": {"semiconductor": "AlN", "face": "(10-10)", "contact": "ErH2"}, "name": "ErH₂ on AlN(10-10)", "semiconductor": "AlN", "semiconductor_face": "(10-10)", "contact": "ErH2", "contact_structure": "relaxed from COD 9009012", "contact_space_group": "Fm-3m", "spin": "none, so any magnetic order is left out", "terminating_element": null, "segregated_element": null, "method": "Periodic cells of alternating semiconductor and contact, each with two interfaces and its own orientation of the contact, which takes the strain. The learned potential PET-MAD chose each cell's endings and arrangement. Our DFT code then relaxed all but the semiconductor's middle in r²SCAN (PAW, 480 eV). A barrier joins r²SCAN's Fermi level to the bulk's HSE06 band edges through the electrostatic potential in that middle, with spin–orbit coupling in the valence edge. It and the interface energy are means of the cell's two interfaces. The interface energy is against the bulk semiconductor and the strained contact, whose strain energy is the learned potential's, at the chemical potentials given, which are in the middle of any range that is left free, and against the pure element for any added atoms. That with no reservoir has each cell at the potentials that favour it least, of those that the two crystals allow. A relaxation has settled once its forces are under 0.12 eV/Å and the next step promises under 0.03 eV, or once they are under 0.35 eV/Å and two steps have gained under 0.03 eV.", "check_against_measurements": {"summary": "This method failed its comparison with measurements on such contacts. Against published electron barriers of 13 contacts on GaN and AlN, it was 1.16 eV off (root mean square), though studies of n-type and p-type layers differ by more than that among themselves. Within one study, the difference between two contacts was 1.00 eV off, which is worse than the 0.42 eV of predicting none. AlGaN₂, BN, most compounds and interface energies are unchecked. That comparison came before the search was made to favour stoichiometric faces, and a rerun of most of its cases was still worse than predicting none. The calculated gaps of GaN and AlN are 3.15 and 5.61 eV, against a measured 3.43 (Liu et al., MRS Proceedings) and 6.02 (Physical Review B 82, 075208, 2010). So these values are this method's, and aren't known to be a real contact's.", "properties": {}}, "known_limit": "Where our DFT code holds a lanthanide's 4f shell in the core, it uses pslibrary's PAW files with an added f projector. That projector was set by agreement with VASP, so a repeat in VASP isn't wholly independent.", "notes": ["with one cell, the barrier is that of the arrangement found, and another search could give a different one", "the 4f electrons of Er are held in the core, as for a trivalent atom", "every interface is clean and at 0 K; the search lets the outer 3 to 4 Å of each crystal mix, which for a reactive metal can take up most or all of the contact, as that may be only 11 Å thick", "the search is short and can miss the lowest arrangement, and the barriers have no image lowering or band bending", "the k-mesh is shifted to leave out the zone's centre, so states at a band's very edge aren't sampled; a negative barrier means that the Fermi level lies in the band, and its size is rough", "VASP supplied the band edges' small steps from the k-mesh to the true extrema, and the spin–orbit shift", "the learned potential was given Y in place of Er", "in choosing the cells, any more or less N than a stoichiometric face has was priced at whichever end of the semiconductor's range of chemical potentials favours it least"], "electron_barrier_eV": 2.24, "hole_barrier_eV": 3.37, "hse06_band_gap_eV": 5.61, "interface_energy_J_per_m2": 1.82, "interface_energy_with_no_reservoir_J_per_m2": 2.43, "values_are": "means over the cells", "cells_without_a_result": 0, "barrier_standard_error_eV": 0.27, "barrier_standard_error_is": "from the 0.27 eV by which such a contact's cells usually scatter", "chemical_potentials_against_the_elements_eV": {"Al": -1.63, "N": -1.63, "Er": -1.21, "H": -0.61}, "cells": [{"contact_face": "(311)", "contact_strains_percent": [-0.6, -4.0], "area_angstrom2": 61.8, "formula": "H45Al71Er20N72", "electron_barrier_eV": 2.24, "hole_barrier_eV": 3.37, "interface_energy_J_per_m2": 1.82, "rough_electron_barriers_at_the_semiconductors_upper_and_lower_faces_from_the_field_in_its_middle_eV": [2.11, 2.36], "k_mesh": [4, 4, 1], "largest_force_eV_per_angstrom": 0.113, "relaxation_settled": true, "thickest_mixed_layer_angstrom": 0.0, "contact_atoms": 65, "contact_atoms_over_3.6_angstrom_from_the_semiconductors": 42, "structure_from_the_learned_potential": {"lattice_angstrom": [[-6.212, 0.0, 0.0], [-3.106, -9.947, 0.0], [1.068, 0.428, 36.186]], "species": ["H", "H", "H", "Er", "Er", "Er", "H", "H", "H", "H", "H", "H", "H", "Er", "Er", "H", "H", "H", "Er", "N", "N", "N", "Al", "N", "Al", "Al", "Al", "N", "N", "Al", "N", "N", "Al", "Al", "N", "Al", "Al", "Al", "Al", "N", "N", "N", "N", "N", "N", "Al", "Al", "N", "Al", "Al", "Al", "N", "Al", "N", "Al", "N", "Al", "N", "Al", "N", "Al", "N", "Al", "N", "Al", "N", "Al", "N", "Al", "N", "Al", "N", "Al", "N", "Al", "N", "Al", "N", "Al", "N", "Al", "N", "Al", "N", "Al", "N", "Al", "N", "Al", "N", "Al", "N", "Al", "N", "Al", "N", "Al", "N", "Al", "N", "Al", "N", "Al", "N", "Al", "N", "Al", "N", "Al", "N", "Al", "N", "Al", "N", "Al", "N", "Al", "N", "Al", "N", "Al", "N", "Al", "N", "Al", "N", "Al", "N", "Al", "N", "Al", "N", "Al", "Al", "N", "Al", "N", "N", "Al", "N", "Al", "N", "N", "Al", "N", "Al", "N", "Al", "Al", "N", "Al", "N", "N", "Al", "Al", "Al", "N", "N", "Al", "N", "N", "Al", "H", "H", "H", "H", "Er", "Er", "H", "H", "H", "H", "H", "H", "Er", "Er", "Er", "H", "H", "H", "H", "H", "H", "H", "Er", "Er", "Er", "H", "H", "H", "H", "H", "H", "Er", "Er", "Er", "H", "H", "H", "H", "H", "H", "Er", "Er", "Er", "H", "H", "H"], "cartesian_positions_angstrom": [[-6.627, -5.454, -15.541], [-1.497, -2.275, -15.33], [-5.483, -8.845, -15.216], [-3.568, -2.862, -15.088], [-2.334, -6.166, -15.019], [-7.649, -9.414, -14.764], [-3.079, -8.07, -14.546], [-6.468, -0.453, -14.752], [-5.601, -3.389, -14.762], [-4.468, -6.27, -14.522], [-6.895, -7.422, -14.178], [-4.585, -1.422, -13.797], [-2.61, -4.308, -13.813], [-6.576, -2.12, -13.347], [-4.78, -7.854, -13.002], [-6.228, -9.509, -12.796], [-3.246, -9.678, -12.776], [-6.397, -4.339, -12.689], [-3.088, -4.74, -11.681], [-3.194, -7.036, -11.423], [-6.145, -6.884, -11.296], [-3.068, -2.03, -11.235], [-3.128, -0.179, -11.158], [-6.224, -1.856, -11.163], [-6.215, -5.028, -11.126], [-6.218, -0.003, -11.078], [-7.772, -7.461, -10.484], [-7.739, -9.376, -10.356], [-4.712, -9.344, -10.353], [-4.665, -2.482, -10.315], [-1.489, -4.375, -10.27], [-4.726, -4.358, -10.296], [-1.533, -2.492, -10.257], [-4.656, -7.406, -10.248], [-7.773, -6.89, -8.615], [-7.767, -4.991, -8.508], [-4.653, 0.012, -8.505], [-4.661, -4.947, -8.503], [-1.567, 0.005, -8.488], [-4.654, -1.883, -8.523], [-4.654, -6.848, -8.5], [-1.551, -1.878, -8.496], [-3.109, -9.344, -7.645], [-6.217, -9.339, -7.627], [-3.103, -4.378, -7.625], [-6.232, -7.442, -7.636], [-3.089, -7.445, -7.631], [-6.218, -4.382, -7.608], [-6.207, -2.482, -7.606], [-3.107, -2.479, -7.608], [-3.105, -4.961, -5.821], [-3.101, -6.861, -5.843], [-6.212, -4.964, -5.816], [-6.217, -6.863, -5.844], [-3.106, -9.932, -5.824], [-6.21, -1.88, -5.83], [-6.213, -9.932, -5.818], [-3.107, -1.883, -5.83], [-4.659, -7.446, -4.931], [-4.659, -9.345, -4.931], [-7.765, -7.446, -4.931], [-7.765, -9.345, -4.931], [-1.553, -2.472, -4.931], [-1.553, -4.371, -4.931], [-4.659, -2.472, -4.931], [-4.659, -4.371, -4.931], [-1.553, -4.959, -3.138], [-7.765, -6.858, -3.138], [-4.659, -4.959, -3.138], [-4.659, -6.858, -3.138], [-7.765, -9.932, -3.138], [-4.659, -1.885, -3.138], [-4.659, -9.932, -3.138], [-1.553, -1.885, -3.138], [-3.106, -7.446, -2.242], [-3.106, -9.345, -2.242], [-6.212, -7.446, -2.242], [-6.212, -9.345, -2.242], [-6.212, -2.472, -2.242], [-6.212, -4.371, -2.242], [-3.106, -2.472, -2.242], [-3.106, -4.371, -2.242], [-6.212, -4.959, -0.448], [-6.212, -6.858, -0.448], [-3.106, -4.959, -0.448], [-3.106, -6.858, -0.448], [-6.212, -9.932, -0.448], [-3.106, -1.885, -0.448], [-3.106, -9.932, -0.448], [-6.212, -1.885, -0.448], [-7.765, -7.446, 0.448], [-7.765, -9.345, 0.448], [-4.659, -7.446, 0.448], [-4.659, -9.345, 0.448], [-4.659, -2.472, 0.448], [-4.659, -4.371, 0.448], [-1.553, -2.472, 0.448], [-1.553, -4.371, 0.448], [-4.659, -4.959, 2.242], [-4.659, -6.858, 2.242], [-1.553, -4.959, 2.242], [-7.765, -6.858, 2.242], [-4.659, -9.932, 2.242], [-1.553, -1.885, 2.242], [-7.765, -9.932, 2.242], [-4.659, -1.885, 2.242], [-6.212, -7.446, 3.138], [-6.212, -9.345, 3.138], [-3.106, -7.446, 3.138], [-3.106, -9.345, 3.138], [-3.106, -2.472, 3.138], [-3.106, -4.371, 3.138], [-6.212, -2.472, 3.138], [-6.212, -4.371, 3.138], [-3.106, -4.959, 4.931], [-3.106, -6.858, 4.931], [-6.212, -4.959, 4.931], [-6.212, -6.858, 4.931], [-3.106, -9.932, 4.931], [-6.212, -1.885, 4.931], [-6.212, -9.932, 4.931], [-3.106, -1.885, 4.931], [-4.659, -7.446, 5.829], [-4.662, -9.344, 5.839], [-7.762, -7.446, 5.826], [-7.764, -9.342, 5.833], [-1.555, -2.475, 5.809], [-1.557, -4.373, 5.837], [-4.657, -2.478, 5.804], [-4.656, -4.375, 5.839], [-4.656, 0.022, 7.614], [-4.658, -1.882, 7.6], [-1.56, 0.021, 7.625], [-7.776, -4.967, 7.621], [-1.557, -1.884, 7.611], [-4.646, -4.968, 7.623], [-7.752, -6.861, 7.644], [-4.656, -6.863, 7.652], [-6.207, -2.49, 8.439], [-3.104, -9.33, 8.509], [-3.115, -2.482, 8.458], [-6.214, -4.383, 8.498], [-6.221, -9.355, 8.554], [-6.205, -7.471, 8.532], [-3.105, -4.376, 8.566], [-3.092, -7.438, 8.524], [-6.208, -1.859, 10.245], [-6.189, 0.043, 10.281], [-6.209, -5.008, 10.255], [-3.114, -1.868, 10.285], [-3.143, 0.039, 10.376], [-3.061, -6.851, 10.364], [-6.193, -6.894, 10.401], [-3.112, -4.956, 10.409], [-1.562, -2.541, 10.952], [-4.653, -2.496, 11.039], [-4.648, -9.348, 11.196], [-4.737, -4.344, 11.203], [-4.598, -7.468, 11.22], [-1.492, -4.374, 11.22], [-7.81, -9.391, 11.279], [-7.753, -7.555, 11.223], [-1.389, -2.153, 12.596], [-4.871, -2.226, 12.796], [-4.208, -7.044, 12.834], [-7.674, -7.279, 13.012], [-6.225, -3.957, 13.05], [-1.072, -0.135, 13.236], [-3.118, -0.689, 13.655], [-2.007, -4.016, 13.932], [-4.264, -4.551, 14.047], [-1.223, -1.924, 14.533], [-6.648, -5.466, 14.458], [-5.22, -8.744, 14.456], [-3.342, -2.606, 14.66], [-7.277, -9.088, 14.734], [-2.597, -5.929, 14.389], [-9.346, -9.756, 15.148], [-5.475, -3.198, 15.168], [-6.342, -7.305, 15.854], [-4.27, -6.542, 15.37], [-8.565, -7.68, 15.834], [-3.377, -4.432, 15.981], [-4.333, -1.044, 15.905], [-4.379, -8.34, 16.418], [-5.5, -5.14, 16.293], [-6.424, -1.679, 16.386], [-7.63, -5.623, 16.674], [-2.34, -2.329, 16.686], [-6.464, -9.063, 16.79], [-1.297, -0.228, 17.645], [-5.385, -6.857, 17.75], [-6.508, -3.567, 17.515], [-3.375, -0.846, 17.994], [-7.498, -7.467, 17.879], [-2.388, -4.169, 17.928], [-3.366, -8.056, 18.426], [-4.453, -4.804, 18.326], [-5.456, -1.404, 18.362], [-3.437, -2.688, 19.176], [-7.534, -9.258, 19.259], [-2.346, -6.016, 19.23], [-5.53, -3.274, 19.49], [-3.418, -9.911, 19.644], [-4.447, -6.57, 19.702], [-2.438, -0.521, 20.055], [-6.537, -7.25, 19.885], [-1.405, -3.917, 19.914]]}, "structure_relaxed_in_r2scan": {"lattice_angstrom": [[-6.212, 0.0, 0.0], [-3.106, -9.947, 0.0], [1.009, 0.449, 35.933]], "species": ["H", "H", "H", "Er", "Er", "Er", "H", "H", "H", "H", "H", "H", "H", "Er", "Er", "H", "H", "H", "Er", "N", "N", "N", "Al", "N", "Al", "Al", "Al", "N", "N", "Al", "N", "N", "Al", "Al", "N", "Al", "Al", "Al", "Al", "N", "N", "N", "N", "N", "N", "Al", "Al", "N", "Al", "Al", "Al", "N", "Al", "N", "Al", "N", "Al", "N", "Al", "N", "Al", "N", "Al", "N", "Al", "N", "Al", "N", "Al", "N", "Al", "N", "Al", "N", "Al", "N", "Al", "N", "Al", "N", "Al", "N", "Al", "N", "Al", "N", "Al", "N", "Al", "N", "Al", "N", "Al", "N", "Al", "N", "Al", "N", "Al", "N", "Al", "N", "Al", "N", "Al", "N", "Al", "N", "Al", "N", "Al", "N", "Al", "N", "Al", "N", "Al", "N", "Al", "N", "Al", "N", "Al", "N", "Al", "N", "Al", "N", "Al", "N", "Al", "N", "Al", "Al", "N", "Al", "N", "N", "Al", "N", "Al", "N", "N", "Al", "N", "Al", "N", "Al", "Al", "N", "Al", "N", "N", "Al", "Al", "Al", "N", "N", "Al", "N", "N", "Al", "H", "H", "H", "H", "Er", "Er", "H", "H", "H", "H", "H", "H", "Er", "Er", "Er", "H", "H", "H", "H", "H", "H", "H", "Er", "Er", "Er", "H", "H", "H", "H", "H", "H", "Er", "Er", "Er", "H", "H", "H", "H", "H", "H", "Er", "Er", "Er", "H", "H", "H"], "cartesian_positions_angstrom": [[-6.589, -5.412, -15.421], [-1.433, -2.287, -15.199], [-5.368, -8.862, -15.207], [-3.512, -2.83, -15.084], [-2.295, -6.154, -15.047], [-7.519, -9.394, -14.819], [-2.737, -7.975, -14.085], [-6.364, -0.372, -14.722], [-5.491, -3.372, -14.7], [-4.396, -6.433, -14.532], [-6.656, -7.382, -14.324], [-4.477, -1.374, -13.78], [-2.784, -4.408, -13.78], [-6.435, -2.052, -13.375], [-4.674, -7.881, -13.014], [-6.22, -9.441, -12.781], [-3.318, -9.664, -12.72], [-6.461, -4.289, -12.691], [-3.094, -4.746, -11.645], [-3.2, -6.984, -11.378], [-6.142, -6.868, -11.306], [-3.076, -2.009, -11.206], [-3.13, -0.156, -11.171], [-6.221, -1.846, -11.16], [-6.227, -5.01, -11.158], [-6.23, -0.005, -11.062], [-7.77, -7.447, -10.497], [-7.746, -9.361, -10.342], [-4.719, -9.328, -10.331], [-4.67, -2.469, -10.32], [-1.495, -4.372, -10.262], [-4.736, -4.346, -10.297], [-1.532, -2.485, -10.279], [-4.672, -7.391, -10.256], [-7.772, -6.884, -8.603], [-7.77, -4.986, -8.517], [-4.656, 0.019, -8.514], [-4.667, -4.942, -8.517], [-1.573, 0.012, -8.503], [-4.659, -1.879, -8.512], [-4.661, -6.841, -8.493], [-1.552, -1.874, -8.495], [-3.113, -9.34, -7.639], [-6.22, -9.336, -7.619], [-3.108, -4.373, -7.623], [-6.234, -7.438, -7.639], [-3.093, -7.44, -7.64], [-6.221, -4.378, -7.606], [-6.211, -2.478, -7.614], [-3.107, -2.475, -7.619], [-3.106, -4.96, -5.83], [-3.101, -6.861, -5.839], [-6.213, -4.963, -5.824], [-6.217, -6.861, -5.836], [-3.106, -9.931, -5.832], [-6.211, -1.88, -5.825], [-6.213, -9.932, -5.825], [-3.106, -1.883, -5.826], [-4.659, -7.446, -4.931], [-4.659, -9.345, -4.931], [-7.765, -7.446, -4.931], [-7.765, -9.345, -4.931], [-1.553, -2.472, -4.931], [-1.553, -4.371, -4.931], [-4.659, -2.472, -4.931], [-4.659, -4.371, -4.931], [-1.553, -4.959, -3.138], [-7.765, -6.858, -3.138], [-4.659, -4.959, -3.138], [-4.659, -6.858, -3.138], [-7.765, -9.932, -3.138], [-4.659, -1.885, -3.138], [-4.659, -9.932, -3.138], [-1.553, -1.885, -3.138], [-3.106, -7.446, -2.242], [-3.106, -9.345, -2.242], [-6.212, -7.446, -2.242], [-6.212, -9.345, -2.242], [-6.212, -2.472, -2.242], [-6.212, -4.371, -2.242], [-3.106, -2.472, -2.242], [-3.106, -4.371, -2.242], [-6.212, -4.959, -0.448], [-6.212, -6.858, -0.448], [-3.106, -4.959, -0.448], [-3.106, -6.858, -0.448], [-6.212, -9.932, -0.448], [-3.106, -1.885, -0.448], [-3.106, -9.932, -0.448], [-6.212, -1.885, -0.448], [-7.765, -7.446, 0.448], [-7.765, -9.345, 0.448], [-4.659, -7.446, 0.448], [-4.659, -9.345, 0.448], [-4.659, -2.472, 0.448], [-4.659, -4.371, 0.448], [-1.553, -2.472, 0.448], [-1.553, -4.371, 0.448], [-4.659, -4.959, 2.242], [-4.659, -6.858, 2.242], [-1.553, -4.959, 2.242], [-7.765, -6.858, 2.242], [-4.659, -9.932, 2.242], [-1.553, -1.885, 2.242], [-7.765, -9.932, 2.242], [-4.659, -1.885, 2.242], [-6.212, -7.446, 3.138], [-6.212, -9.345, 3.138], [-3.106, -7.446, 3.138], [-3.106, -9.345, 3.138], [-3.106, -2.472, 3.138], [-3.106, -4.371, 3.138], [-6.212, -2.472, 3.138], [-6.212, -4.371, 3.138], [-3.106, -4.959, 4.931], [-3.106, -6.858, 4.931], [-6.212, -4.959, 4.931], [-6.212, -6.858, 4.931], [-3.106, -9.932, 4.931], [-6.212, -1.885, 4.931], [-6.212, -9.932, 4.931], [-3.106, -1.885, 4.931], [-4.658, -7.447, 5.838], [-4.66, -9.346, 5.836], [-7.762, -7.446, 5.835], [-7.763, -9.344, 5.832], [-1.554, -2.475, 5.819], [-1.557, -4.374, 5.835], [-4.657, -2.477, 5.813], [-4.655, -4.375, 5.835], [-4.653, 0.023, 7.627], [-4.652, -1.882, 7.601], [-1.554, 0.02, 7.633], [-7.772, -4.967, 7.631], [-1.552, -1.887, 7.616], [-4.643, -4.968, 7.631], [-7.749, -6.864, 7.644], [-4.65, -6.864, 7.649], [-6.198, -2.487, 8.463], [-3.103, -9.335, 8.513], [-3.112, -2.483, 8.48], [-6.208, -4.384, 8.494], [-6.211, -9.357, 8.546], [-6.2, -7.47, 8.55], [-3.103, -4.378, 8.564], [-3.089, -7.44, 8.543], [-6.193, -1.863, 10.246], [-6.186, 0.039, 10.311], [-6.201, -5.004, 10.271], [-3.11, -1.866, 10.29], [-3.131, 0.045, 10.385], [-3.06, -6.846, 10.36], [-6.187, -6.893, 10.391], [-3.11, -4.948, 10.428], [-1.549, -2.526, 10.97], [-4.647, -2.493, 11.082], [-4.641, -9.35, 11.215], [-4.734, -4.342, 11.211], [-4.595, -7.469, 11.239], [-1.481, -4.36, 11.21], [-7.795, -9.376, 11.244], [-7.753, -7.548, 11.238], [-1.324, -2.124, 12.571], [-4.862, -2.25, 12.816], [-4.244, -6.997, 12.829], [-7.749, -7.219, 12.991], [-6.268, -3.941, 13.062], [-1.228, -0.129, 13.296], [-3.212, -0.721, 13.661], [-2.12, -3.983, 13.84], [-4.363, -4.569, 14.109], [-1.348, -1.872, 14.569], [-6.689, -5.428, 14.427], [-5.311, -8.671, 14.417], [-3.426, -2.599, 14.764], [-7.326, -9.092, 14.787], [-2.666, -5.901, 14.422], [-9.384, -9.741, 15.056], [-5.563, -3.164, 15.13], [-6.409, -7.266, 15.79], [-4.354, -6.535, 15.326], [-8.625, -7.658, 15.782], [-3.376, -4.448, 15.951], [-4.41, -1.01, 15.866], [-4.423, -8.321, 16.37], [-5.536, -5.103, 16.249], [-6.46, -1.651, 16.356], [-7.652, -5.601, 16.587], [-2.35, -2.341, 16.636], [-6.464, -9.032, 16.745], [-1.33, -0.192, 17.528], [-5.392, -6.854, 17.621], [-6.562, -3.549, 17.386], [-3.393, -0.828, 17.878], [-7.513, -7.456, 17.763], [-2.391, -4.138, 17.844], [-3.379, -8.014, 18.311], [-4.45, -4.804, 18.22], [-5.451, -1.394, 18.259], [-3.454, -2.663, 19.018], [-7.536, -9.22, 19.119], [-2.408, -6.0, 19.081], [-5.527, -3.261, 19.318], [-3.403, -9.921, 19.474], [-4.528, -6.525, 19.573], [-2.397, -0.497, 19.866], [-6.596, -7.246, 19.701], [-1.399, -3.867, 19.762]]}}], "notes_on_the_results": {"notes": ["the search could add or remove atoms at the chemical potentials given, as if from a reservoir, and the interface energy includes what that gained; had the two crystals been their only source, with pure elements left over, the same cells would give 2.43 J/m², or less if those elements reacted in turn"]}, "run_times": ["structure search with the learned potential PET-MAD (208 atoms): 1,254 s on 16 vCPUs (AMD EPYC).", "r²SCAN relaxation in our DFT code (208 atoms): 562 s on 16 vCPUs (Intel Xeon).", "r²SCAN single point in our DFT code (208 atoms): 636 s on 16 vCPUs (Intel Xeon)."]}